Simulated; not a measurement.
{"formula": "Zn2Ge3O8", "space_group": "P4_332", "property": "phonon spectrum", "method": {"name": "harmonic phonons by finite displacements in r²SCAN", "program": "The DFT code for the forces and phonopy 4.13 for the interpolation, with our own scripts for the force constants and sums", "known_error": "In our tests of r²SCAN on insulators without moments, the highest optical frequency at Γ, without any longitudinal shift, was typically 1.3% from the measured one (91 crystals) and the entropy at 298 K 1.2% (62), with nine in ten within about 6 and 4%, but one soft polar mode was 30% too low."}, "notes": ["The force constants are from frozen waves at 4 distinct wavevectors, on a superlattice that is at least 16 Å across.", "The LO–TO splitting is from Born charges and ε∞ found by perturbation theory with r²SCAN.", "The optical frequencies at Γ are without the shift of the longitudinal modes.", "The sums over the modes are given whether or not the crystal survives to each temperature, and leave out anharmonicity and thermal expansion.", "An instability between the calculated wavevectors could be missed, as could a weak one to a uniform strain.", "The Debye temperature is that of a Debye spectrum with the same mean frequency, and can lie far from the usual one, which rests on the sound waves.", "The dispersion's lines are in the reciprocal axes of the conventional cell, and run from Γ up to the wave that doubles the primitive cell. A point with * is interpolated, which is least sure for the lowest branches, and can make a real mode imaginary. At ζ = 0 the longitudinal modes have their shift for that direction. Only the lowest and the highest modes are listed, and … stands for the rest.", "The remaining notes are on the crystal's structure and ground state.", "The gap in r²SCAN is typically 20 to 30% too narrow, by our tests."], "structure": {"cell": {"a": 8.217}, "sites": [["Zn", "8c", 0.0026, 0.0026, 0.0026], ["Ge", "12d", 0.125, 0.3714, 0.8786], ["O", "8c", 0.3877, 0.3877, 0.3877], ["O", "24e", 0.0986, 0.1394, 0.3959]], "relaxed_in": "r²SCAN", "starting_structure": "a calculated one from the Materials Project"}, "values": {"has_imaginary_modes": false, "highest_frequency_cm-1": 778, "optical_frequencies_at_gamma_cm-1": [113, 114, 114, 124, 124, 124, 126, 126, 126, 145, 145, 146, 161, 161, 161, 164, 164, 164, 165, 165, 167, 167, 167, 170, 170, 170, 188, 190, 190, 190, 202, 202, 202, 204, 204, 204, 207, 207, 207, 238, 251, 251, 251, 251, 251, 251, 252, 252, 270, 270, 284, 284, 284, 291, 291, 291, 295, 295, 310, 310, 310, 319, 319, 324, 324, 324, 328, 340, 340, 340, 357, 357, 357, 392, 392, 392, 395, 406, 406, 406, 410, 410, 428, 428, 428, 438, 438, 438, 442, 442, 442, 468, 468, 468, 485, 485, 485, 513, 526, 526, 526, 539, 539, 539, 551, 564, 564, 564, 572, 583, 583, 583, 583, 583, 605, 613, 613, 613, 618, 618, 618, 622, 622, 630, 630, 630, 662, 662, 662, 677, 677, 701, 701, 701, 723, 723, 723, 731, 731, 731, 731, 731, 745, 745, 745, 757, 757, 757, 767, 767, 767, 770, 774], "highest_longitudinal_frequency_at_gamma_cm-1": 778, "frequencies_at_zone_boundary_cm-1": {"M": [69, 69, 83, 83, 90, 90, 121, 121, 123, 123, 135, 135, 141, 141, 146, 146, 157, 157, 160, 160, 165, 165, 167, 167, 168, 168, 170, 170, 178, 178, 183, 183, 190, 190, 198, 198, 218, 218, 222, 222, 230, 230, 234, 234, 238, 238, 246, 246, 260, 260, 262, 262, 270, 270, 286, 286, 290, 290, 291, 291, 301, 301, 309, 309, 320, 320, 329, 329, 331, 331, 347, 347, 358, 358, 362, 362, 388, 388, 389, 389, 400, 400, 416, 416, 430, 430, 434, 434, 436, 436, 448, 448, 452, 452, 460, 460, 471, 471, 477, 477, 514, 514, 535, 535, 538, 538, 543, 543, 554, 554, 559, 559, 582, 582, 593, 593, 604, 604, 607, 607, 612, 612, 623, 623, 630, 630, 631, 631, 668, 668, 682, 682, 688, 688, 690, 690, 710, 710, 726, 726, 728, 728, 738, 738, 738, 738, 756, 756, 760, 760, 765, 765, 772, 772, 774, 774], "X": [74, 74, 76, 76, 107, 107, 125, 125, 127, 127, 131, 131, 136, 136, 145, 145, 149, 149, 156, 156, 161, 161, 170, 170, 171, 171, 173, 173, 174, 174, 176, 176, 191, 191, 201, 201, 215, 215, 221, 221, 228, 228, 235, 235, 248, 248, 251, 251, 260, 260, 264, 264, 270, 270, 285, 285, 294, 294, 295, 295, 299, 299, 301, 301, 315, 315, 323, 323, 339, 339, 349, 349, 355, 355, 362, 362, 384, 384, 396, 396, 399, 399, 421, 421, 426, 426, 426, 426, 437, 437, 445, 445, 457, 457, 467, 467, 468, 468, 485, 485, 515, 515, 535, 535, 537, 537, 544, 544, 548, 548, 577, 577, 583, 583, 594, 594, 600, 600, 613, 613, 613, 613, 620, 620, 628, 628, 635, 635, 662, 662, 677, 677, 688, 688, 692, 692, 709, 709, 726, 726, 731, 731, 739, 739, 740, 740, 749, 749, 760, 760, 768, 768, 768, 768, 774, 774], "R": [88, 88, 88, 88, 94, 94, 94, 94, 124, 124, 124, 124, 125, 125, 125, 125, 159, 159, 159, 159, 172, 172, 172, 172, 172, 172, 172, 172, 185, 185, 185, 185, 213, 213, 213, 213, 220, 220, 220, 220, 230, 230, 230, 230, 232, 232, 232, 232, 264, 264, 264, 264, 268, 268, 268, 268, 300, 300, 300, 300, 311, 311, 311, 311, 319, 319, 319, 319, 339, 339, 339, 339, 358, 358, 358, 358, 382, 382, 382, 382, 421, 421, 421, 421, 424, 424, 424, 424, 441, 441, 441, 441, 455, 455, 455, 455, 475, 475, 475, 475, 524, 524, 524, 524, 543, 543, 543, 543, 558, 558, 558, 558, 567, 567, 567, 567, 614, 614, 614, 614, 617, 617, 617, 617, 628, 628, 628, 628, 680, 680, 680, 680, 688, 688, 688, 688, 717, 717, 717, 717, 728, 728, 728, 728, 753, 753, 753, 753, 761, 761, 761, 761, 777, 777, 777, 777]}, "dispersion_cm-1": {"(ζ, 0, 0)": {"ζ = 0": [0, 0, 0, 113, 114, 114, 124, 124, 124, 126, 126, 126, 145, 145, 145, 161, 161, 161, 164, 164, 164, 165, 165, 167, 167, 167, 170, 170, 171, "…", 757, 767, 767, 770, 774, 778], "ζ = 1/4*": [40, 40, 61, 100, 105, 113, 115, 120, 126, 129, 132, 133, 140, 143, 146, "…", 764, 770, 771, 772, 777], "ζ = 1/2": [74, 74, 76, 76, 107, 107, 125, 125, 127, 127, 131, 131, 136, 136, 145, 145, 149, 149, 156, 156, 161, 161, 170, 170, 171, 171, 173, 173, 174, 174, "…", 749, 749, 760, 760, 768, 768, 768, 768, 774, 774]}, "(ζ, ζ, 0)": {"ζ = 0": [0, 0, 0, 113, 114, 114, 124, 124, 124, 126, 126, 126, 145, 145, 145, 161, 161, 161, 164, 164, 164, 165, 165, 167, 167, 167, 170, 170, 171, "…", 757, 767, 767, 770, 774, 778], "ζ = 1/4*": [39, 55, 89, 97, 97, 107, 109, 123, 124, 128, 134, 134, 138, 140, 143, "…", 765, 771, 771, 771, 777], "ζ = 1/2": [69, 69, 83, 83, 90, 90, 121, 121, 123, 123, 135, 135, 141, 141, 146, 146, 157, 157, 160, 160, 165, 165, 167, 167, 168, 168, 170, 170, 178, 178, "…", 756, 756, 760, 760, 765, 765, 772, 772, 774, 774]}, "(ζ, ζ, ζ)": {"ζ = 0": [0, 0, 0, 113, 114, 114, 124, 124, 124, 126, 126, 126, 145, 145, 145, 161, 161, 161, 164, 164, 164, 165, 165, 167, 167, 167, 170, 170, 171, "…", 757, 767, 767, 770, 774, 778], "ζ = 1/4*": [54, 54, 89, 97, 101, 105, 105, 121, 122, 128, 132, 132, 134, 141, 142, "…", 768, 769, 772, 772, 778], "ζ = 1/2": [88, 88, 88, 88, 94, 94, 94, 94, 124, 124, 124, 124, 125, 125, 125, 125, 159, 159, 159, 159, 172, 172, 172, 172, 172, 172, 172, 172, 185, 185, 185, 185, 213, 213, 213, 213, 220, 220, 220, 220, 230, 230, 230, 230, 232, 232, 232, 232, 264, 264, 264, 264, 268, 268, 268, 268, 300, 300, 300, 300, "…", 717, 717, 717, 717, 728, 728, 728, 728, 753, 753, 753, 753, 761, 761, 761, 761, 777, 777, 777, 777]}}, "density_of_states": {"bin_width_cm-1": 40, "percent_of_modes": [0, 1, 3, 7, 10, 7, 6, 7, 5, 4, 6, 6, 2, 5, 4, 8, 2, 5, 7, 4]}, "mean_frequency_cm-1": 409, "mean_frequency_by_element_cm-1": {"Zn": 194, "Ge": 284, "O": 509}, "debye_temperature_of_the_mean_frequency_K": 784, "widest_gap_cm-1": 24, "branch_groups": [{"branches": 76, "range_cm-1": [0, 366], "kinetic_energy_percent": {"Ge": 37, "O": 32, "Zn": 30}}, {"branches": 24, "range_cm-1": [379, 488], "kinetic_energy_percent": {"O": 81, "Ge": 17}}, {"branches": 28, "range_cm-1": [512, 637], "kinetic_energy_percent": {"O": 92}}, {"branches": 28, "range_cm-1": [661, 778], "kinetic_energy_percent": {"O": 93}}], "zero_point_energy_meV_per_atom": 76.0, "vibrational_free_energy_meV_per_atom": {"50 K": 76, "100 K": 75, "200 K": 68, "298 K": 54, "600 K": -21, "1000 K": -176}, "vibrational_entropy_J_per_K_mol_atoms": {"50 K": 0.7, "100 K": 3.4, "200 K": 10.1, "298 K": 16.4, "600 K": 30.8, "1000 K": 42.8}, "isochoric_heat_capacity_J_per_K_mol_atoms": {"50 K": 1.9, "100 K": 6.3, "200 K": 13.5, "298 K": 17.8, "600 K": 22.7, "1000 K": 24.1}, "isochoric_specific_heat_at_298_K_J_per_g_K": 0.487, "mean_on_site_force_constant_N_per_m": {"Zn": 181, "Ge": 450, "O": 276}, "rms_displacement_along_one_axis_at_298_K_Å": {"Zn": 0.072, "Ge": 0.06, "O": 0.072}, "rms_displacement_along_one_axis_at_0_K_Å": {"Zn": 0.04, "Ge": 0.034, "O": 0.051}}, "ground_state": {"method": "r²SCAN", "program": "dft", "energy_above_hull_meV_per_atom": 5, "magnetic_order": "none"}, "notes_on_the_results": {"notes": ["The zone's boundary is listed only where a wave doubles the cell. The softest mode there has 46% of its kinetic energy on Ge, 28% on Zn and 26% on O."]}, "run_times": {"this_property": ["r²SCAN single point (52 atoms, 32 k-points): 37 s on 4 vCPUs (AMD EPYC).", "r²SCAN single point, 61 runs: from 21 s (52 atoms, 32 k-points) to 99 s (104 atoms, 16 k-points) on 16 vCPUs (AMD EPYC), summing to 58 min.", "r²SCAN DFPT permittivity and Born charges with their ground state (52 atoms, 3×3×3 k-mesh, further k-points of its own for the field's response): 36 s on 16 vCPUs (AMD EPYC).", "phonopy, phonon spectrum and thermal properties from given force constants (52 atoms): 7 s on 4 vCPUs (AMD EPYC).", "phonopy, phonon density of states from given force constants (52 atoms): 4 s on 4 vCPUs (AMD EPYC).", "phonopy, phonon dispersion from given force constants (52 atoms): 3 s on 4 vCPUs (AMD EPYC).", "Together these used 16 vCPU-hours."]}}